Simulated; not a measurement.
{"formula": "V2MoSiO6", "space_group": "P1", "property": "relaxed structure and formation energy", "method": {"name": "r²SCAN+U (U = 1 eV on V and 2.7 eV on Mo)", "program": "our DFT code", "known_error": "On oxides and halides with a U in our tests, it missed measured formation enthalpies by 0.03 eV per atom and volumes by 1% on average. Its competing phases and elements may have used one too. Put on one zero, their energies agreed within 0.13 meV per atom in nine of ten, but about one magnetic run in fifty ended in another state."}, "notes": ["A learned potential took the relaxation's first steps, and DFT finished it. No distortion of lower symmetry was looked for, except any that an order of spins or orbitals brings, so the crystal may be unstable against one.", "The hull is built from a list of measured and predicted phases of these elements, in the same method. Most of those were relaxed by a learned potential and then loosely by DFT, which in a few left the potential's cell as it was.", "The energies of the metals with a U, and of O₂, F₂ and Cl₂, each have a shift that is fitted to measured formation enthalpies.", "A label such as V1 counts that element's sites, in the structure's order.", "The formation energy is relative to V's fitted energy, Mo's fitted energy, diamond Si and O₂'s fitted energy.", "Our list of phases has no other structure of this formula, so none was compared.", "In r²SCAN+U, our DFT code puts Mo₂O₃, of which our lists have no measured sample, 0.2 eV per Mo below a mixture of Mo and MoO₂, with the metal at its fitted energy. VASP, whose U acts on other orbitals, puts it 0.1 eV above. So the energy of a reaction in which trivalent Mo changes its valence is unsure by a few tenths of an eV per Mo, which can bear on the energy above the hull. The U also works against Mo–Mo bonds, and removes the pairs of MoO₂'s measured structure.", "The gap in r²SCAN+U may be too narrow, but a U on Mo or W can also open a gap in a crystal that is really a metal.", "r²SCAN+U can choose the wrong magnetic order, or give one to a crystal that really has none."], "caution": "Some of these results are doubtful; see the notes after them.", "structure": {"cell": {"a": 4.942, "b": 4.96, "c": 5.446, "alpha": 90.57, "beta": 116.69, "gamma": 118.88}, "sites": [["V", "1a", 0, 0, 0], ["V", "1a", 0.0035, 0.5105, 0.5127], ["Mo", "1a", 0.3901, 0.6945, 0.0889], ["Si", "1a", 0.3893, 0.1927, 0.5858], ["O", "1a", 0.2149, 0.3947, 0.3304], ["O", "1a", 0.2258, 0.286, 0.7771], ["O", "1a", 0.4897, 0.9409, 0.7787], ["O", "1a", 0.5035, 0.1057, 0.3319], ["O", "1a", 0.8311, 0.5415, 0.7751], ["O", "1a", 0.9332, 0.8231, 0.3318]], "relaxed_in": "r²SCAN+U (U = 1 eV on V and 2.7 eV on Mo)", "before_relaxation": {"source": "a calculated one from the Alexandria database", "space_group": "P1", "cell": {"a": 5.043, "b": 5.046, "c": 5.548, "alpha": 90.33, "beta": 116.98, "gamma": 119.22}, "sites": [["V", "1a", 0, 0, 0], ["V", "1a", 0.0063, 0.5083, 0.5153], ["Mo", "1a", 0.3955, 0.6954, 0.0952], ["Si", "1a", 0.3919, 0.1939, 0.5889], ["O", "1a", 0.2208, 0.3951, 0.3349], ["O", "1a", 0.2331, 0.2903, 0.7798], ["O", "1a", 0.488, 0.9402, 0.781], ["O", "1a", 0.5066, 0.1058, 0.3374], ["O", "1a", 0.835, 0.5403, 0.7787], ["O", "1a", 0.9384, 0.8254, 0.335]]}}, "values": {"formation_energy_eV_per_atom": -2.418, "energy_above_hull_meV_per_atom": 107, "band_gap_eV": 0.61, "gap_is_direct": false, "least_direct_gap_eV": 0.74, "density_g_per_cm3": 5.35, "volume_Å3_per_atom": 10.0, "magnetic_order": "ferrimagnetic", "kind_of_order_is_decided_in_this_method": true, "net_moment_μB_per_formula_unit": 2.0, "dimensions_of_bonding": 3, "is_polar": true, "nearest_neighbours_Å": {"Si–O": 1.75, "V–O": 1.93, "Mo–O": 2.1}, "neighbours": {"V1": "6 O (2 at 2.10, 3 at 2.11 and 1 at 2.14 Å) [VO₆ octahedron, angles 72 to 99°]", "V2": "6 O at 1.93 to 2.08 Å [VO₆ octahedron, angles 75 to 105°]", "Mo": "6 O at 2.10 to 2.20 Å [MoO₆ octahedron, angles 79 to 95°]", "Si": "6 O at 1.75 to 1.87 Å [SiO₆ octahedron, angles 83 to 97°]", "O1, O2, O3, O4, O5 and O6": "1 Si at 1.75 to 1.87 Å, 2 V at 1.93 to 2.14 Å and 1 Mo at 2.10 to 2.20 Å"}, "shortest_distances_of_other_pairs_Å": {"V–Mo": 2.68, "V–Si": 2.73, "V–V": 3.59, "Mo–Si": 3.65}, "lowest_mixture_of_other_formulas": [{"formula": "V2SiO5", "space_group": "Fddd", "share_of_atoms": 0.8, "formation_energy_eV_per_atom": -2.754, "structure_is_from": "Alexandria"}, {"formula": "Mo2O3", "space_group": "R-3c", "share_of_atoms": 0.167, "formation_energy_eV_per_atom": -1.926, "structure_is_by_analogy": true}, {"formula": "Mo", "share_of_atoms": 0.033}], "energy_above_that_mixture_meV_per_atom": 107}, "notes_on_the_results": {"notes": ["Through its 6 O, V1 shares a face with 1 Si, edges with 3 Mo, and corners with 6 V (V–O–V 120 to 134°) and 3 Si. Through its 6 O, V2 shares a face with 1 Mo, edges with 3 Si, and corners with 6 V (V–O–V 120 to 134°) and 3 Mo. Through its 6 O, Mo shares a face with 1 V, edges with 3 V, and corners with 3 V and 6 Si. Through its 6 O, Si shares a face with 1 V, edges with 3 V, and corners with 3 V and 6 Mo.", "The lowest calculated mixture of competing phases rests on the fitted energy of Mo, with which that metal's compounds are usually off by 0.1 eV for each of its atoms, and seldom by over 0.3. Alloys and other metal-rich compounds of Mo are left out in r²SCAN+U, and one of them might lower the mixture.", "Occupations of the d shells' natural orbitals, out of 1 for each spin, with U = 2.7 eV on Mo and 1 eV on V: V1, majority 0.94, 0.92, 0.91, 0.18, 0.17 and minority 0.14 × 2, 0.06, 0.05 × 2; V2, majority 0.98, 0.95, 0.28, 0.23, 0.17 and minority 0.22, 0.21, 0.10, 0.08, 0.07; Mo, majority 0.97 × 2, 0.95, 0.28, 0.27 and minority 0.25, 0.24, 0.19, 0.15, 0.14.", "The electrons with a U may settle in several states, and this is the lowest that a search found in this cell.", "The band gap is indirect, from the zone-boundary point k = (0, 0, 0.5) to a point near k = (0.13, 0.52, −0.43). Both edges of the gap belong to the majority spin. The least direct gap within one spin lies at a point near k = (0.02, −0.35, 0.56). Here k is in the reciprocal axes of the conventional cell."]}, "run_times": {"relaxation_and_ground_state": ["The learned potential PET-OMat, first guess at the structure, which DFT may not use (10 atoms): 8 s on 4 vCPUs (Intel Xeon).", "Our DFT code, r²SCAN+U single point, 5 runs (10 atoms): from 15 s (60 k-points, spin-polarised, light settings) to 32 s (90 k-points, spin-polarised) on 4 vCPUs (AMD EPYC), summing to 1.9 min.", "Our DFT code, r²SCAN+U single point, 38 runs (spin-polarised): from 14 s (10 atoms, 216 k-points, light settings) to 32 s (10 atoms, 384 k-points) on 16 vCPUs (AMD EPYC), summing to 12 min.", "Our DFT code, r²SCAN+U search for the lowest filling of the orbitals, 2 runs (10 atoms, 3×3×3 k-mesh, spin-polarised, light settings): 19 to 66 s each on 4 vCPUs (AMD EPYC).", "Our DFT code, r²SCAN+U relaxation, 8 runs (spin-polarised): from 36 s (10 atoms, 448 k-points, 2 steps) to 2.6 min (20 atoms, 90 k-points, 10 steps) on 16 vCPUs, summing to 8.3 min.", "Our DFT code, r²SCAN+U single point with band energies, 3 runs (10 atoms, 448 k-points, spin-polarised): from 19 s (bands at 15 k-points) to 54 s (bands at 658 k-points) on 16 vCPUs (AMD EPYC), summing to 1.9 min.", "Together these used 6.2 vCPU-hours."]}}